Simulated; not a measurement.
{"series": "Responses to fields and strains: Fluorite oxides with 2 Si on cation sites and 2 Ce on cation sites, in a cell of 32 formula units, stress-free", "what_changes": "the host", "about": "These values are gathered from the members' own records, and the series may have further members that aren't given here. A pair of members is compared in the methods that have both. The methods disagree on it if two put it in opposite orders, each by more than any stated margin, and it's otherwise too close to tell if one is within that margin. Signs are counted likewise. A percentage is null where the mean size is within the margin. Agreement between methods doesn't show that they're right.", "quantities": [{"quantity": "the polar phase's mean static permittivity", "methods_and_checks": ["DFT, for one domain at 0 K, from structures that the learned potential PET-MAD proposed. Each functional has its own relaxations. Against measurements, the static permittivity of stress-free cells in r²SCAN+rVV10 had errors of −31 to +145% (8 values) in HfO2 and its alloys and −11 to +27% (6 values) in ZrO2 and its alloys."], "members": [{"member": "Hf0.5Zr0.5O2", "r²SCAN+rVV10": 27.0, "PBEsol": 27.8, "LDA": 26.2}, {"member": "HfO2", "r²SCAN+rVV10": 24.3, "PBEsol": 25.4, "LDA": 23.7}, {"member": "ZrO2", "r²SCAN+rVV10": 27.9, "PBEsol": 29.8, "LDA": 26.6}], "agreement": {"margin": 0.3, "all methods": {"on_each_member's_sign": {"agree": 3, "disagree": 0}, "on_each_pair's_order": {"agree": 3, "disagree": 0}}, "PBEsol against r²SCAN+rVV10": {"on_each_member's_sign": {"agree": 3, "disagree": 0}, "on_each_pair's_order": {"agree": 3, "disagree": 0}, "mean_difference": 1.27, "mean_absolute_difference_as_percent_of_the_mean_size": 4.8, "mean_absolute_difference_in_changes_between_members_as_percent_of_their_mean_size": 30.6}, "LDA against r²SCAN+rVV10": {"on_each_member's_sign": {"agree": 3, "disagree": 0}, "on_each_pair's_order": {"agree": 3, "disagree": 0}, "mean_difference": -0.9, "mean_absolute_difference_as_percent_of_the_mean_size": 3.4, "mean_absolute_difference_in_changes_between_members_as_percent_of_their_mean_size": 19.4}}}, {"quantity": "the polar phase's e33, in C/m²", "methods_and_checks": ["DFT, for one domain at 0 K, from structures that the learned potential PET-MAD proposed. Each functional has its own relaxations. Signs are for an axis along the polarisation, as counted from the fluorite structure. This quantity wasn't checked against measurements in HfO2 or ZrO2."], "members": [{"member": "Hf0.5Zr0.5O2", "r²SCAN+rVV10": -2.2, "PBEsol": -2.01, "LDA": -2.14}, {"member": "HfO2", "r²SCAN+rVV10": -2.07, "PBEsol": -1.95, "LDA": -1.87}, {"member": "ZrO2", "r²SCAN+rVV10": -2.09, "PBEsol": -1.75, "LDA": -2.06}], "agreement": {"margin": 0.015, "all methods": {"on_each_member's_sign": {"agree": 3, "disagree": 0}, "on_each_pair's_order": {"agree": 2, "disagree": 1}}, "PBEsol against r²SCAN+rVV10": {"on_each_member's_sign": {"agree": 3, "disagree": 0}, "on_each_pair's_order": {"agree": 2, "disagree": 1}, "mean_difference": 0.217, "mean_absolute_difference_as_percent_of_the_mean_size": 10.2, "mean_absolute_difference_in_changes_between_members_as_percent_of_their_mean_size": 169.2}, "LDA against r²SCAN+rVV10": {"on_each_member's_sign": {"agree": 3, "disagree": 0}, "on_each_pair's_order": {"agree": 3, "disagree": 0}, "mean_difference": 0.0967, "mean_absolute_difference_as_percent_of_the_mean_size": 4.6, "mean_absolute_difference_in_changes_between_members_as_percent_of_their_mean_size": 130.8}}}, {"quantity": "the polar phase's d33 with its plane clamped, in pm/V", "methods_and_checks": ["DFT, for one domain at 0 K, from structures that the learned potential PET-MAD proposed. Each functional has its own relaxations. Signs are for an axis along the polarisation, as counted from the fluorite structure. This quantity wasn't checked against measurements in HfO2 or ZrO2."], "members": [{"member": "Hf0.5Zr0.5O2", "r²SCAN+rVV10": -6.55, "PBEsol": -6.11, "LDA": -6.33}, {"member": "HfO2", "r²SCAN+rVV10": -6.04, "PBEsol": -5.88, "LDA": -5.37}, {"member": "ZrO2", "r²SCAN+rVV10": -6.48, "PBEsol": -5.36, "LDA": -6.14}], "agreement": {"margin": 0.05, "all methods": {"on_each_member's_sign": {"agree": 3, "disagree": 0}, "on_each_pair's_order": {"agree": 2, "disagree": 1}}, "PBEsol against r²SCAN+rVV10": {"on_each_member's_sign": {"agree": 3, "disagree": 0}, "on_each_pair's_order": {"agree": 2, "disagree": 1}, "mean_difference": 0.573, "mean_absolute_difference_as_percent_of_the_mean_size": 9.0, "mean_absolute_difference_in_changes_between_members_as_percent_of_their_mean_size": 188.2}, "LDA against r²SCAN+rVV10": {"on_each_member's_sign": {"agree": 3, "disagree": 0}, "on_each_pair's_order": {"agree": 3, "disagree": 0}, "mean_difference": 0.41, "mean_absolute_difference_as_percent_of_the_mean_size": 6.4, "mean_absolute_difference_in_changes_between_members_as_percent_of_their_mean_size": 88.2}}}, {"quantity": "the tetragonal phase's mean static permittivity", "methods_and_checks": ["DFT, for one domain at 0 K, from structures that the learned potential PET-MAD proposed. Each functional has its own relaxations. Against measurements, the static permittivity of stress-free cells in r²SCAN+rVV10 had errors of −31 to +145% (8 values) in HfO2 and its alloys and −11 to +27% (6 values) in ZrO2 and its alloys."], "members": [{"member": "Hf0.5Zr0.5O2", "note": "In every method the tetragonal cell has distorted with the cell's own period, and only 46 to 68% of the Hf and Zr that could have eight bonds keep them. That can halve its permittivity. In r²SCAN+rVV10 the tetragonal cell would deform if it were wholly free, so its permittivity is only that of a held cell. The other methods weren't tested for that. The tetragonal phase's ions don't respond linearly to fields of ±1 MV/cm in r²SCAN+rVV10, so its linear values may hold only for much smaller ones. The tetragonal phase's atoms moved further after its cell was relaxed, which leaves a stress of 0.6 GPa in LDA.", "PBEsol": 35.6, "LDA": 53.3, "HSE06": 32.7}, {"member": "HfO2", "note": "In every method the tetragonal cell has distorted with the cell's own period, and only 43 to 54% of the Hf and Zr that could have eight bonds keep them. That can halve its permittivity. In r²SCAN+rVV10 the tetragonal cell would deform if it were wholly free, so its permittivity is only that of a held cell. The other methods weren't tested for that. The tetragonal phase's ions don't respond linearly to fields of ±1 MV/cm in r²SCAN+rVV10, so its linear values may hold only for much smaller ones.", "PBEsol": 50.5, "LDA": 35.9, "HSE06": 36.2}, {"member": "ZrO2", "note": "In r²SCAN+rVV10, r²SCAN and HSE06 the tetragonal cell has distorted with the cell's own period, and only 54 to 75% of the Hf and Zr that could have eight bonds keep them. That can halve its permittivity. The other methods are in a less distorted form. In r²SCAN+rVV10 the tetragonal cell would deform if it were wholly free, so its permittivity is only that of a held cell. The other methods weren't tested for that.", "PBEsol": 34.5, "LDA": 31.4, "HSE06": 36.5}]}, {"quantity": "the monoclinic phase's mean static permittivity", "methods_and_checks": ["DFT, for one domain at 0 K, from structures that the learned potential PET-MAD proposed. Each functional has its own relaxations. Against measurements, the static permittivity of stress-free cells in r²SCAN+rVV10 had errors of −31 to +145% (8 values) in HfO2 and its alloys and −11 to +27% (6 values) in ZrO2 and its alloys."], "members": [{"member": "Hf0.5Zr0.5O2", "note": "In r²SCAN+rVV10 the monoclinic cell lies 30% of the way from the pure phase to the tetragonal phase, so its permittivity can be far from an undistorted one's.", "r²SCAN+rVV10": 19.1, "r²SCAN": 19.4, "PBEsol": 19.7, "LDA": 18.9, "HSE06": 18.7}, {"member": "HfO2", "r²SCAN+rVV10": 18.2, "r²SCAN": 18.5, "PBEsol": 18.8, "LDA": 18.5, "HSE06": 17.8}, {"member": "ZrO2", "note": "In every method the monoclinic cell lies 28 to 35% of the way from the pure phase to the tetragonal phase, so its permittivity can be far from an undistorted one's.", "r²SCAN+rVV10": 20.1, "r²SCAN": 20.3, "PBEsol": 20.5, "LDA": 19.6, "HSE06": 19.5}], "agreement": {"margin": 0.2, "all methods": {"on_each_member's_sign": {"agree": 3, "disagree": 0}, "on_each_pair's_order": {"agree": 3, "disagree": 0}}, "r²SCAN against r²SCAN+rVV10": {"on_each_member's_sign": {"agree": 3, "disagree": 0}, "on_each_pair's_order": {"agree": 3, "disagree": 0}, "mean_difference": 0.267, "mean_absolute_difference_as_percent_of_the_mean_size": 1.4, "mean_absolute_difference_in_changes_between_members_as_percent_of_their_mean_size": 5.3}, "PBEsol against r²SCAN+rVV10": {"on_each_member's_sign": {"agree": 3, "disagree": 0}, "on_each_pair's_order": {"agree": 3, "disagree": 0}, "mean_difference": 0.533, "mean_absolute_difference_as_percent_of_the_mean_size": 2.8, "mean_absolute_difference_in_changes_between_members_as_percent_of_their_mean_size": 10.5}, "LDA against r²SCAN+rVV10": {"on_each_member's_sign": {"agree": 3, "disagree": 0}, "on_each_pair's_order": {"agree": 3, "disagree": 0}, "mean_difference": -0.133, "mean_absolute_difference_as_percent_of_the_mean_size": 1.7, "mean_absolute_difference_in_changes_between_members_as_percent_of_their_mean_size": 42.1}, "HSE06 against r²SCAN+rVV10": {"on_each_member's_sign": {"agree": 3, "disagree": 0}, "on_each_pair's_order": {"agree": 3, "disagree": 0}, "mean_difference": -0.467, "mean_absolute_difference_as_percent_of_the_mean_size": 2.4, "mean_absolute_difference_in_changes_between_members_as_percent_of_their_mean_size": 10.5}}}]}